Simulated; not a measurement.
{"formula": "RbAuP", "space_group": "Cmce", "property": "relaxed structure and formation energy", "method": {"name": "r²SCAN+rVV10", "program": "dft"}, "notes": ["A learned potential took the relaxation's first steps, and DFT finished it. No distortion of lower symmetry was looked for, except any that an order of spins or orbitals brings, so the crystal may be unstable against one.", "The values with spin–orbit coupling rest on a further run, with no atom moved. All the others leave it out.", "The hull is built from a list of measured and predicted phases of these elements, in the same method. Most of those were relaxed by a learned potential and then loosely by DFT, which in a few left the potential's cell as it was.", "In our tests the cohesive energies of 22 transition metals missed by 0.4 eV per atom on average, and a compound carries its elements' errors in proportion.", "The formation energy is relative to bcc Rb, fcc Au and black P (measured enthalpies usually start from red P or else from white P, which lies higher).", "Our list of phases has no other structure of this formula, so none was compared."], "caution": "Some of these results are doubtful; see the notes after them.", "values": {"formation_energy_eV_per_atom": -0.541, "energy_above_hull_meV_per_atom": 0, "cohesive_energy_eV_per_atom": 3.27, "band_gap_eV": 0.89, "gap_is_direct": false, "least_direct_gap_eV": 1.39, "density_g_per_cm3": 6.29, "volume_Å3_per_atom": 27.59, "magnetic_order": "none", "formation_energy_with_spin_orbit_eV_per_atom": -0.535, "band_gap_with_spin_orbit_eV": 0.85, "least_direct_gap_with_spin_orbit_eV": 1.4, "dimensions_of_bonding": 3, "is_polar": false, "nearest_neighbours_Å": {"P–P": 2.26, "Au–P": 2.38, "Rb–P": 3.31}, "neighbours": {"Rb": "4 P (1 at 3.31, 1 at 3.51 and 2 at 3.64 Å) and 4 Au at 3.52 Å [1 more P at 3.98 Å]", "Au": "2 P at 2.38 Å (178° apart)", "P": "1 P at 2.26 Å, 2 Au at 2.38 Å and 4 Rb (1 at 3.31, 1 at 3.51 and 2 at 3.64 Å)"}, "shortest_distances_of_other_pairs_Å": {"Au–Au": 3.31, "Rb–Rb": 3.92}, "lowest_mixture_of_other_formulas": [{"formula": "Rb3Au3P2", "space_group": "R-3m", "share_of_atoms": 0.593, "formation_energy_eV_per_atom": -0.55, "structure_is_by_analogy": true}, {"formula": "RbAu2P", "space_group": "Cmcm", "share_of_atoms": 0.222, "formation_energy_eV_per_atom": -0.413, "structure_is_by_analogy": true}, {"formula": "Rb3P7", "space_group": "P4_1", "share_of_atoms": 0.185, "formation_energy_eV_per_atom": -0.508, "structure_is_by_analogy": true}], "energy_above_that_mixture_meV_per_atom": -29}, "structure": {"cell": {"a": 6.628, "b": 12.233, "c": 8.166}, "sites": [["Rb", "8f", 0, 0.147, 0.1212], ["Au", "8e", 0.25, 0.4084, 0.25], ["P", "8f", 0, 0.088, 0.5414]], "relaxed_in": "r²SCAN+rVV10", "before_relaxation": {"source": "a guess, made by putting other elements into another crystal's structure, and relaxing or resizing it with learned potentials", "space_group": "Cmce", "cell": {"a": 6.961, "b": 12.426, "c": 8.017}, "sites": [["Rb", "8f", 0, 0.1468, 0.1204], ["Au", "8e", 0.25, 0.4113, 0.25], ["P", "8f", 0, 0.0848, 0.5494]]}}, "notes_on_the_results": {"notes": ["The relaxed crystal is itself among the listed phases, one built by analogy with a form of CsAuP.", "No moments survive from a start with parallel spins.", "The band gap is indirect, from the zone-boundary point k = (0.5, 0.5, 0.5) to a point near k = (0, 0.78, 0.08). The least direct gap lies at a point near k = (0.62, 0.01, 0.42). Here k is in the reciprocal axes of the conventional cell.", "At its size, the gap in r²SCAN+rVV10 is typically 20 to 40% too narrow, by our tests, and can be under half the real one."], "on_the_method": {"known_error": "On compounds with a large volume per atom in our tests, it missed measured formation enthalpies by 0.06 eV per atom and volumes by 1.7% on average. Its competing phases and elements may have used any of our builds. Put on one zero, their energies agreed within 0.13 meV per atom in nine of ten, but about one magnetic run in fifty ended in another state."}}, "run_times": {"relaxation_and_ground_state": ["The learned potential PET-MAD, first guess at the structure, which DFT may not use (12 atoms): 11 s on 4 vCPUs (AMD EPYC).", "r²SCAN+rVV10 single point, 3 runs (12 atoms): from 8 s (45 k-points) to 23 s (144 k-points) on 4 vCPUs (AMD EPYC), summing to 53 s.", "r²SCAN+rVV10 single point (12 atoms, 192 k-points): 7 s on 16 vCPUs (AMD EPYC).", "r²SCAN+rVV10 relaxation, 2 runs (12 atoms, 72 k-points): 7 s (2 steps) and 11 s (7 steps) on 16 vCPUs (AMD EPYC).", "r²SCAN+rVV10 single point with band energies, 3 runs (12 atoms, 72 k-points): from 5 s to 9 s (both of those: bands at 30 k-points) on 16 vCPUs (AMD EPYC), summing to 23 s.", "r²SCAN+rVV10+SOC single point with band energies (12 atoms, 45 k-points, bands at 14 k-points): 14 s on 16 vCPUs (AMD EPYC).", "Together these used 21 vCPU-minutes."]}}